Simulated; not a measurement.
{"formula": "Zr3Pd3Zn2", "space_group": "P6_3/mcm", "property": "Bader charges", "method": {"name": "r²SCAN, with Bader's analysis of the density", "program": "our DFT code", "known_error": "In our tests on over 100 crystals, our DFT code's and VASP's mean charges of an element differed by 0.01 e in the median, and by about 0.3 e at most, in perchlorates, where our DFT code's match a calculation with all the electrons."}, "notes": ["A Bader charge is not an oxidation state: in a salt it's usually smaller, and in an alloy it also counts how the atoms share the space.", "Our own script averages the atoms' charges, and gives any maximum of the density on a bond between two like atoms of a non-metal or metalloid to those atoms.", "Electrons between the atoms, as in an electride, count as an atom's unless the density has a maximum there."], "structure": {"cell": {"a": 7.898, "c": 5.239}, "sites": [["Zr", "6g", 0.2559, 0, 0.25], ["Pd", "6g", 0.6023, 0, 0.25], ["Zn", "4d", "1/3", "2/3", 0]], "relaxed_in": "r²SCAN", "starting_structure": "a calculated one from the Alexandria database"}, "values": {"mean_charges_e": {"Zr": 1.4, "Pd": -1.49, "Zn": 0.13}, "mean_basin_volumes_Å3": {"Zr": 16.1, "Pd": 22.0, "Zn": 13.7}}, "ground_state": {"method": "r²SCAN", "program": "our DFT code", "energy_above_hull_meV_per_atom": 36, "magnetic_order": "none"}, "run_times": {"this_property": ["Our DFT code, r²SCAN single point with Bader charges (16 atoms, 490 k-points): 12 s on 16 vCPUs (AMD EPYC)."]}}